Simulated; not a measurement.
{"series": "Loss of NHtBu from Al(NHtBu)Z2 as a radical, in the gas", "what_changes": "the ligand Z, which stays", "about": "These values are gathered from the members' own records, and the series may have further members that aren't given here. A pair of members is compared in the methods that have both. The methods disagree on it if two put it in opposite orders, each by more than any stated margin, and it's otherwise too close to tell if one is within that margin. Signs are counted likewise. A percentage is null where the mean size is within the margin. Agreement between methods doesn't show that they're right.", "quantities": [{"quantity": "the reaction's enthalpy at 298 K, in kJ/mol", "methods_and_checks": ["Single points, in Gaussian bases, on PBE0-D3(BJ) structures, with shared vibrational and spin–orbit terms. CCSD(T) is in a triple-zeta basis, with MP2's correction to quadruple zeta. A member may never have been made. The check that follows covers only the members that are marked as within it. On 36 measured main-group bond enthalpies (nearly all to H, halogens or alkyls, and none of them to Ga or In), ωB97M-V is off by a mean of 10 kJ/mol (3.1%), and passes the marks that were set beforehand."], "members": [{"member": "AlH2(NHtBu) (Z = H)", "ωB97M-V": 435.1, "PBE0-D3(BJ)": 407.6, "r²SCAN-D4": 402.1, "ωB97M(2)": 434.2, "CCSD(T)": 429.8}, {"member": "AlMe2(NHtBu) (Z = Me)", "ωB97M-V": 435.2, "PBE0-D3(BJ)": 405.2, "r²SCAN-D4": 399.8, "ωB97M(2)": 433.4, "CCSD(T)": 430.2}, {"member": "AlCl2(NHtBu) (Z = Cl)", "ωB97M-V": 424.2, "PBE0-D3(BJ)": 397.4, "r²SCAN-D4": 390.4, "ωB97M(2)": 422.1, "CCSD(T)": 421.3}, {"member": "Al(NHtBu)3 (Z = NHtBu, tert-butylamido)", "ωB97M-V": 424.5, "PBE0-D3(BJ)": 388.9, "r²SCAN-D4": 381.5, "ωB97M(2)": 414.4, "CCSD(T)": 413.2}], "agreement": {"margin": 4.0, "all methods": {"on_each_member's_sign": {"agree": 4, "disagree": 0}, "on_each_pair's_order": {"agree": 4, "disagree": 0, "too_close_to_tell": 2}}, "PBE0-D3(BJ) against ωB97M-V": {"on_each_member's_sign": {"agree": 4, "disagree": 0}, "on_each_pair's_order": {"agree": 4, "disagree": 0, "too_close_to_tell": 2}, "mean_difference": -30.0, "mean_absolute_difference_as_percent_of_the_mean_size": 7.0, "mean_absolute_difference_in_changes_between_members_as_percent_of_their_mean_size": 66.3}, "r²SCAN-D4 against ωB97M-V": {"on_each_member's_sign": {"agree": 4, "disagree": 0}, "on_each_pair's_order": {"agree": 4, "disagree": 0, "too_close_to_tell": 2}, "mean_difference": -36.3, "mean_absolute_difference_as_percent_of_the_mean_size": 8.4, "mean_absolute_difference_in_changes_between_members_as_percent_of_their_mean_size": 72.5}, "ωB97M(2) against ωB97M-V": {"on_each_member's_sign": {"agree": 4, "disagree": 0}, "on_each_pair's_order": {"agree": 4, "disagree": 0, "too_close_to_tell": 2}, "mean_difference": -3.73, "mean_absolute_difference_as_percent_of_the_mean_size": 0.9, "mean_absolute_difference_in_changes_between_members_as_percent_of_their_mean_size": 64.0}, "CCSD(T) against ωB97M-V": {"on_each_member's_sign": {"agree": 4, "disagree": 0}, "on_each_pair's_order": {"agree": 4, "disagree": 0, "too_close_to_tell": 2}, "mean_difference": -6.12, "mean_absolute_difference_as_percent_of_the_mean_size": 1.4, "mean_absolute_difference_in_changes_between_members_as_percent_of_their_mean_size": 58.5}}}, {"quantity": "the length of the bond that breaks, in Å", "methods_and_checks": ["Relaxed in PBE0-D3(BJ), in the DFT code. On 33 measured gas-phase bond lengths, PBE0-D3(BJ) is off by a mean of 0.009 Å (0.5%), and passes the marks that were set beforehand."], "members": [{"member": "AlH2(NHtBu) (Z = H)", "PBE0-D3(BJ)": 1.77}, {"member": "AlMe2(NHtBu) (Z = Me)", "PBE0-D3(BJ)": 1.779}, {"member": "AlCl2(NHtBu) (Z = Cl)", "PBE0-D3(BJ)": 1.749}, {"member": "Al(NHtBu)3 (Z = NHtBu, tert-butylamido)", "PBE0-D3(BJ)": 1.781}]}]}